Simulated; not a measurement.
{"molecule": "SiF2(SMe)", "what": "The cross section and rate for the ionisation of difluoro(methanethiolato)silicon by electrons, with its polarisability, in the gas", "formula": "CH3F2SSi", "ligands": {"SMe": "methanethiolato"}, "about": "Each species is calculated as one molecule in vacuum, in its lowest form found. Molecules are chosen to fill series, and some have never been made.", "series": ["The ions of Si(SMe)X2, in the gas", "The ions of SiF2X, in the gas"], "method": {"structure": "The lowest form found of the neutral, a doublet, from starts that the learned potential OrbMol-v2 proposed. It was relaxed in ωB97X-D3(BJ), in PySCF.", "cross_section": "The binary-encounter-Bethe (BEB) model of Kim and Rudd (Phys. Rev. A 50, 3954), a formula with no fitted constant, on the binding and kinetic energies of Hartree–Fock orbitals from PySCF 2.15.1. Those are in def2-TZVP. The level with the largest share (85%) of the orbital that ωB97X-D3(BJ)'s ion lacks is moved to ωB97M-V's vertical ionisation energy, as is any that lies above that, and the others keep Hartree–Fock's energies, which are often too deep. The rates depend strongly on those levels, so they're rougher than the peak. It's the total over all the ions that a collision gives, but leaves out excitation followed by autoionisation. Orbitals of like energies are listed together. Atoms beyond Ne have that basis uncontracted, and SBKJC core potentials, after Huo and Kim (Chem. Phys. Lett. 319, 576). Ionisation from those cores is left out.", "on_G₀W₀'s_levels": "The same sum, on ωB97X-D3(BJ)'s orbitals in that basis, with their binding energies from PySCF's G₀W₀ (density-fitted, by analytic continuation), and with no level moved. Each estimates a band of the photoelectron spectrum, without spin–orbit coupling, though beyond about 20 eV a real band often breaks up into satellites. Levels that DFT puts deeper than 40 eV only keep DFT's energies, and are marked so. A level's make-up is Löwdin's, in the free atoms' orbitals. Each spin has levels of its own, which only roughly stand for the ion's multiplets.", "dipole_and_polarisability": "ωB97M-V without its VV10 term, in PySCF, with all electrons in x2c-TZVPPall and diffuse functions. The polarisability is the electronic part alone, from the dipole in small static fields."}, "checks_against_measurements": ["On 13 measured peak cross sections of main-group molecules (etchants, CO2 and halides of Si, Ga, Ge and Sn), BEB on Hartree–Fock's levels is off by a mean of 1.54 Å² (20.6%), and it misses the limits that were set beforehand (20% in values, 50% in their differences, and 85% of those with the right sign). Its mean signed error is -9.8%, and its largest is 3.71 Å². Its differences between related molecules are 38% off, and 10 of the 11 that are clearly not zero have the right sign. On those 13, BEB on G₀W₀'s levels is off by 22.7%, and misses the limits too. On 7 more (alcohols, oxides of nitrogen and C2H2), which are too few to judge, the two are off by 12.5% and 20.6%, or 16.1% and 19.5% with a rough value for SiMe4.", "The rates, and the cross sections away from the peak, aren't checked.", "On 240 measured photoelectron bands up to 20 eV, of 50 small closed-shell molecules with no metal (matched in order), G₀W₀ is off by a mean of 0.24 eV (1.6%) and at most 1.0 eV, which passes the limit of 3% that was set beforehand. On 58 measured first bands of closed shells, many with heavy atoms, G₀W₀ is off by a mean of 0.15 eV (1.3%) and at most 0.5 eV, which passes the limit of 3% that was set beforehand. Radicals' aren't checked.", "On 16 measured polarisabilities (of hydrides, halides, three metallocenes and OsO4), ωB97M-V is off by a mean of 0.31 Å³ (3.6%), which passes the limit of 6% that was set beforehand, as do its trends. It had no case like this one, so this counts as unchecked."], "vertical_ionisation_energy_eV": {"ωB97M-V": 8.67, "PBE0-D3(BJ)": 8.85, "r²SCAN-D4": 8.8, "B2GP-PLYP-D3(BJ)": 8.77, "CCSD(T)": 8.75}, "Hartree–Fock_orbitals_[binding_eV,kinetic_eV,electrons]": [[9.7, 23.4, 1, "moved to the ionisation energy"], [10.4, 20.3, 1], [10.9, 22.3, 1], [12.5, 23.8, 1], [13.3, 24.9, 1], [14.2, 29.3, 1], [14.5, 30.7, 1], [16.6, 28.4, 3], [16.9, 29.4, 1], [17.8, 83.8, 3], [18.4, 79.6, 2], [19.0, 73.3, 3], [19.7, 79.3, 2], [21.1, 67.2, 1], [21.6, 63.9, 1], [24.1, 25.9, 2], [28.8, 22.6, 2], [43.6, 102.6, 4], [306.9, 436.0, 2], [715.7, 1013.4, 4]], "BEB_cross_section_Å²": {"10 eV": 0.151, "12 eV": 0.566, "15 eV": 1.46, "20 eV": 3.31, "30 eV": 6.6, "50 eV": 9.51, "70 eV": 10.3, "100 eV": 10.2, "200 eV": 8.34, "500 eV": 5.04, "1000 eV": 3.1}, "its_peak": {"eV": 80, "Å²": 10.3}, "BEB_rate_coefficient_for_Maxwellian_electrons_m³_per_s": {"kT = 2 eV": {"value": 2.9e-16, "with_the_methods'_highest_and_lowest_ionisation_energies": [2.7e-16, 2.9e-16]}, "kT = 3 eV": {"value": 2.1e-15, "with_the_methods'_highest_and_lowest_ionisation_energies": [2e-15, 2.1e-15]}, "kT = 5 eV": {"value": 1.3e-14, "with_the_methods'_highest_and_lowest_ionisation_energies": [1.3e-14, 1.3e-14]}, "kT = 10 eV": {"value": 6.7e-14, "with_the_methods'_highest_and_lowest_ionisation_energies": [6.6e-14, 6.7e-14]}}, "on_G₀W₀'s_levels": {"G₀W₀_levels_[binding_eV,kinetic_eV,electrons,make-up]": [[9.1, 27.0, 1, "32% S 3p, 28% Si 3p"], [10.1, 21.7, 1, "84% S 3p"], [10.4, 23.4, 1, "76% S 3p"], [12.1, 27.1, 1, "58% S 3p"], [12.6, 28.0, 1, "49% S 3p"], [13.7, 35.7, 2, "36% S 3p, 30% C 2p"], [15.4, 80.0, 2, "86% F 2p"], [15.6, 72.5, 1, "78% F 2p"], [15.7, 33.1, 1, "49% C 2p, 28% H 1s"], [15.7, 62.9, 1, "61% F 2p, 22% C 2p"], [15.9, 47.3, 1, "38% F 2p, 34% C 2p"], [15.9, 54.5, 2, "50% F 2p, 29% C 2p"], [16.4, 71.4, 1, "83% F 2p"], [16.8, 56.3, 2, "60% F 2p"], [16.8, 70.4, 1, "82% F 2p"], [17.6, 79.8, 2, "90% F 2p"], [19.1, 63.2, 2, "68% F 2p"], [21.4, 26.6, 2, "28% S 3s, 22% C 2s"], [24.9, 22.1, 2, "36% S 3s, 30% C 2s"], [37.5, 102.9, 4, "86% F 2s"], [280.8, 435.5, 2, "99% C 1s", "DFT's"], [674.0, 1012.9, 4, "100% F 1s", "DFT's"]], "BEB_cross_section_Å²": {"10 eV": 0.0863, "12 eV": 0.548, "15 eV": 1.54, "20 eV": 3.78, "30 eV": 7.44, "50 eV": 10.6, "70 eV": 11.4, "100 eV": 11.3, "200 eV": 9.22, "500 eV": 5.56, "1000 eV": 3.41}, "its_peak": {"eV": 80, "Å²": 11.5}, "BEB_rate_coefficient_for_Maxwellian_electrons_m³_per_s": {"kT = 2 eV": 2.9e-16, "kT = 3 eV": 2.2e-15, "kT = 5 eV": 1.4e-14, "kT = 10 eV": 7.5e-14}, "agreement": "Its first level, at 9.07 eV, is 5% above ωB97M-V's vertical ionisation energy. Its peak is 11% above that on Hartree–Fock's levels, and its rate at kT = 3 eV is 5% above theirs."}, "in_ωB97M-V": {"dipole_moment_D": 2.54, "mean_polarisability_Å³": 9.33}, "atoms_in_ωB97X-D3(BJ)_Å": "Si 0.000 0.000 0.000; F -0.592 -1.487 0.090; F -1.148 0.994 0.494; C 1.498 -0.910 -2.398; S 0.425 0.509 -2.006; H 1.799 -0.788 -3.437; H 0.954 -1.846 -2.288; H 2.389 -0.913 -1.770", "run_times": ["ωB97X-D3(BJ) relaxations of a neutral species, with its vibrations, and its single points in four functionals and with spin–orbit coupling, and its ions at that structure, its Hartree–Fock orbitals and its dipole in small fields, in PySCF (8 atoms): 595 s on 4 vCPUs (AMD EPYC).", "ωB97X-D3(BJ) single points of a neutral and its cation, with the neutral's Hartree–Fock orbitals and G0W0 levels, in PySCF (8 atoms): 78 s on 4 vCPUs (AMD EPYC)."]}